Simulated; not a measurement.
{"formula": "Rb2Zn3(SeO3)4", "space_group": "P2_1/c", "property": "the band gap as a Kohn–Sham gap plus an explicit derivative discontinuity", "method": {"name": "the GLLB-SC potential, starting from the crystal as relaxed in r²SCAN", "program": "GPAW 26.7.0", "run_in": "GLLB-SC", "in_general": "Kuisma and colleagues' potential (2010) models exact exchange, and jumps when an electron is added. It runs self-consistently on the ground state's structure, in any antiferromagnetic order, without spin–orbit coupling. Against measured gaps (Tran and Blaha's list, 2017), at measured cells, ours err by 0.35 eV without bias for 29 common s–p semiconductors. They average 0.8 eV too high for 19 wide-gap insulators, and 0.9 too low for four copper(I) compounds. GPAW gives the levels and the discontinuity, and our own scripts find the band edges. Any check in JDFTx uses pseudopotentials from an atomic solver of our own, since it can't read GPAW's files."}, "structure": {"cell": {"a": 14.11, "b": 7.082, "c": 14.855, "beta": 94.82}, "sites": [["Rb", "4e", 0.0032, 0.1271, 0.3352], ["Rb", "4e", 0.4953, 0.6605, 0.1717], ["Zn", "4e", 0.1043, 0.1572, 0.0776], ["Zn", "4e", 0.2591, 0.1081, 0.7727], ["Zn", "4e", 0.3864, 0.118, 0.0799], ["Se", "4e", 0.1193, 0.6083, 0.404], ["Se", "4e", 0.2457, 0.5569, 0.7257], ["Se", "4e", 0.255, 0.0119, 0.5581], ["Se", "4e", 0.3841, 0.6705, 0.4064], ["O", "4e", 0.016, 0.7222, 0.3705], ["O", "4e", 0.0781, 0.0909, 0.9501], ["O", "4e", 0.1432, 0.0788, 0.5779], ["O", "4e", 0.1464, 0.532, 0.3008], ["O", "4e", 0.1752, 0.5602, 0.6268], ["O", "4e", 0.2057, 0.1396, 0.2767], ["O", "4e", 0.3005, 0.2109, 0.5146], ["O", "4e", 0.3104, 0.4956, 0.1647], ["O", "4e", 0.3547, 0.0142, 0.1972], ["O", "4e", 0.3715, 0.0458, 0.8566], ["O", "4e", 0.4067, 0.6196, 0.5176], ["O", "4e", 0.4927, 0.7427, 0.3773]], "relaxed_in": "r²SCAN", "starting_structure": "a measured one from the Crystallography Open Database"}, "values": {"band_gap_in_GLLB-SC_in_eV": 6.65, "excess_of_the_least_direct_gap_over_the_band_gap_in_GLLB-SC_in_eV": 0.02}, "notes_on_the_results": {"notes": ["Band gap in GLLB-SC, by GPAW, on the structure that r²SCAN gave: 6.65 eV, indirect, from Γ to the zone-boundary point k = (0.5, 0, 0). At their nearest, the two edges' k-points lie 0.22 Å⁻¹ apart. The least direct gap is 6.67 eV, at Γ. Here k is in the reciprocal axes of the conventional cell.", "The Kohn–Sham levels lie 4.84 eV apart, and the derivative discontinuity raises the empty ones by 1.80 eV.", "Band gap in r²SCAN itself, by our DFT code in the ground state: 4.60 eV, indirect, from Γ to a point near k = (0.44, 0.32, 0.04)."]}, "run_times": {"this_calculation": ["GPAW, GLLB-SC ground state and band-edge search (84 atoms, 8 k-points): 14 h on 32 vCPUs (AMD EPYC)."]}}